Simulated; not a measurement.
{"formula": "CdZn7Se8", "space_group": "F-43m", "property": "Raman spectrum", "method": {"name": "harmonic modes at Γ, from force constants, Born charges and Raman tensors by perturbation theory in r²SCAN, with Placzek's formula for a powder's areas at 532 nm and 300 K, off resonance", "program": "The DFT code, with our own scripts for the modes, their symmetries and their areas", "known_error": "In our tests on 40 insulators, half of 110 measured Raman lines were met within 1.4%, and nine in ten within 7%; the line of largest area was the one that is measured strongest in 8 of 10 crystals (whose spectra we took from memory), and no efficiency was set against a measured one."}, "notes": ["Strongest means of largest area. Widths aren't calculated, and a narrow line may stand taller.", "Only a few kinds of bond are examined in naming a mode's motion, so it may also stretch others.", "The remaining notes are on the crystal's structure and ground state.", "The gap in r²SCAN is typically 20 to 30% too narrow, by our tests."], "caution": "Some of these results are doubtful; see the notes after them.", "structure": {"cell": {"a": 11.452}, "sites": [["Cd", "4a", 0, 0, 0], ["Zn", "4b", 0.5, 0.5, 0.5], ["Zn", "24g", 0.0007, 0.25, 0.25], ["Se", "16e", 0.3749, 0.3749, 0.3749], ["Se", "16e", 0.8692, 0.8692, 0.8692]], "relaxed_in": "r²SCAN", "starting_structure": "an ordered model of a disordered alloy, made by putting other elements into a structure from the Materials Project or the Crystallography Open Database and relaxing it with the learned potential PET-OMat"}, "values": {"lines_allowed_by_symmetry": 14, "strongest_line_cm-1": 172, "strongest_line_percent_of_area": 29, "strongest_line_efficiency_1e-9_per_cm_per_sr": 27, "total_efficiency_1e-9_per_cm_per_sr": 93, "lines": [{"frequency_cm-1": 45, "symmetry": "T2", "area_percent_of_strongest": null, "kinetic_energy_and_motion": "Cd 42%, Se 38%, Zn 20%"}, {"frequency_cm-1": 53, "symmetry": "E", "area_percent_of_strongest": 24, "kinetic_energy_and_motion": "Zn 51%, Se 49%"}, {"frequency_cm-1": 67, "symmetry": "T2", "area_percent_of_strongest": 76, "kinetic_energy_and_motion": "Zn 57%, Se 39%"}, {"frequency_cm-1": 164, "symmetry": "T2", "area_percent_of_strongest": 3, "kinetic_energy_and_motion": "Zn 54%, Se 32%"}, {"frequency_cm-1": 172, "symmetry": "A1", "area_percent_of_strongest": 100, "kinetic_energy_and_motion": "Zn 61%, Se 39%"}, {"frequency_cm-1": 189, "symmetry": "E", "area_percent_of_strongest": "<1", "kinetic_energy_and_motion": "Se 95%"}, {"frequency_cm-1": 190, "symmetry": "T2", "area_percent_of_strongest": 1, "kinetic_energy_and_motion": "Zn 67%, Cd 18%, Se 16%"}, {"frequency_cm-1": 192, "symmetry": "A1", "area_percent_of_strongest": 38, "kinetic_energy_and_motion": "Se 94%"}, {"frequency_cm-1": 194, "symmetry": "T2", "area_percent_of_strongest": 18, "kinetic_energy_and_motion": "Se 53%, Zn 47%; stretches Zn–Se"}, {"frequency_cm-1": 198, "symmetry": "T2", "area_percent_of_strongest": 23, "kinetic_energy_and_motion": "Se 51%, Zn 46%; stretches Zn–Se"}, {"frequency_cm-1": 204, "symmetry": "T2", "area_percent_of_strongest": 2, "kinetic_energy_and_motion": "Se 53%, Zn 44%; stretches Zn–Se"}, {"frequency_cm-1": 207, "symmetry": "E", "area_percent_of_strongest": 2, "kinetic_energy_and_motion": "Se 56%, Zn 44%; stretches Zn–Se"}, {"frequency_cm-1": 214, "symmetry": "T2", "area_percent_of_strongest": 37, "kinetic_energy_and_motion": "Se 66%, Zn 27%; stretches Zn–Se"}, {"frequency_cm-1": 214, "symmetry": "A1", "area_percent_of_strongest": 21, "kinetic_energy_and_motion": "Se 67%, Zn 33%"}], "optical_modes_by_where_symmetry_allows_them": {"Raman": "3A1 + 3E", "Raman and infrared": "8T2", "neither Raman nor infrared": "4T1"}, "mean_electronic_permittivity": 6.45}, "ground_state": {"method": "r²SCAN", "program": "dft", "energy_above_hull_meV_per_atom": 12, "magnetic_order": "none"}, "notes_on_the_results": {"notes": ["Its lines under 50 cm⁻¹ aren't counted among the strongest, in the shares or in the efficiencies. They lie close to the laser's own line, and their areas go nearly as the inverse square of an unsure frequency. As calculated, and in percent of the strongest line above 50 cm⁻¹, the area is 323 at 45 cm⁻¹.", "The line at 67 cm⁻¹ is 76% as strong as the strongest, so the calculation's error could make them change places.", "In the vibration at 172 cm⁻¹, with the largest move of an atom taken as 0.1 Å, the first-order changes of length include −0.04 to +0.07 Å for Zn–Se (2.45 to 2.48 Å long, and changing most at 2.48) and −0.06 Å for Cd–Se (2.60 Å long).", "With a least direct gap of only 1.68 eV in r²SCAN, the Raman strengths are rough, and in our test a gap of 1.2 eV gave ZnO the wrong strongest line. They grow fast as a gap narrows, so any error in the gap shows in them, and a laser of 2.33 eV that is near the real gap, or above it, gives other strengths, by resonance.", "Polar modes are given at their transverse frequencies, with only the Raman area that is scattered within about 15 cm⁻¹ of those. Their longitudinal and oblique waves scatter at other frequencies, up to 243 cm⁻¹, and are left out of the lines, the total and the shares.", "A separate calculation of its harmonic spectrum, by frozen waves, found no imaginary mode at its own wavevectors."]}, "run_times": {"this_property": ["r²SCAN DFPT Γ-point phonons, permittivity and Born charges with their ground state (16 atoms, 4×4×4 k-mesh, further k-points of its own for the field's response): 78 s on 16 vCPUs (AMD EPYC).", "r²SCAN DFPT Raman tensors and χ⁽²⁾ with their ground state (16 atoms, 3×3×3 k-mesh, 5×5×5 k-mesh for the density and further k-points of its own for the field's response): 9.8 min on 16 vCPUs (AMD EPYC).", "Together these used 3.0 vCPU-hours."]}}